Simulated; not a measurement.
{"formula": "Mg4In4Sn5", "space_group": "I4/m", "property": "orbital make-up of the electronic states", "method": {"name": "r²SCAN, with Löwdin's projections of the states", "program": "our DFT code", "known_error": "In our tests on 61 crystals, our DFT code and VASP agreed within 0.05 eV on a centre and 1 point on a share nine times in ten, but another choice of orbitals often changes a share by 10 to 60% of itself, and typically moves a centre by 0.1 eV, or by 0.3 for an early metal's d and 0.7 for a metal's p."}, "notes": ["Our DFT code projects the states on free atoms' orbitals, made orthogonal by Löwdin's method, and our own script averages over energy, so counts and shares are approximate.", "A shell's centre is the mean energy of the middle 80% of its filled states, over all its element's atoms, and its marks are the means around their 10% and 90% points. Its count includes its share of the bonds, so a formally empty shell has one too.", "Energies are from the Fermi level, and states are counted down to −17 eV. A shell may have gaps between its marks, so its centre is a mean and needn't be a level. Weight in a distant band can pull a mark far out, and the centre too.", "Densities of states are of both spins, and are converged to about 5%, except beside narrow peaks and in dips. Those at the Fermi level are averaged over about 0.1 eV, so beside a steep edge they take in its tail.", "The rest of the states lies in shells that aren't named, such as most elements' outer s, or in no orbital, as between the atoms. Most metals' empty p shells aren't projected on, so their neighbours' counts and shares take in part of that weight.", "These states are calculated without spin–orbit coupling, which would split In 5p and Sn 5p.", "The remaining notes are on the crystal's structure and ground state.", "r²SCAN puts grey tin, the reference for Sn, about 0.1 eV per atom too far below white tin, the metal (against the real difference in Mehl et al., arXiv:2010.07168). So a metal's formation energy can be about 0.1 eV too high for each Sn atom, as our fit to measured intermetallics also finds, with a wide scatter. That changes its energy above the hull only where elemental Sn is a competing phase."], "values": {"filled_shells": {"In 5s": {"electrons_per_atom": 1.4, "centre_eV": -4.95, "lower_mark_eV": -8.9, "upper_mark_eV": -1.0}, "In 5p": {"electrons_per_atom": 2.1, "centre_eV": -3.69, "lower_mark_eV": -8.4, "upper_mark_eV": -0.7}, "Sn 5s": {"electrons_per_atom": 1.7, "centre_eV": -6.81, "lower_mark_eV": -9.8, "upper_mark_eV": -1.9}, "Sn 5p": {"electrons_per_atom": 2.8, "centre_eV": -3.11, "lower_mark_eV": -7.2, "upper_mark_eV": -0.6}}, "states_at_the_fermi_level_per_eV_per_atom": 0.42, "mean_states_per_eV_per_atom_in_ranges_from_the_fermi_level": {"−1.5 to 0 eV": 0.41, "−0.3 to 0 eV": 0.43, "0 to 0.3 eV": 0.43, "0 to 1.5 eV": 0.45}, "shares_at_the_fermi_level_percent": {"Sn 5p": 41, "In 5p": 23, "In 5s": 11, "Sn 5s": 8, "the rest": 17}, "states_at_the_fermi_level_per_eV_per_atom_of_its_element": {"In 5s": 0.15, "In 5p": 0.32, "Sn 5s": 0.085, "Sn 5p": 0.45}}, "structure": {"cell": {"a": 11.868, "c": 4.547}, "sites": [["Mg", "8h", 0.1453, 0.2264, 0], ["In", "8h", 0.0862, 0.6123, 0], ["Sn", "2a", 0, 0, 0], ["Sn", "8h", 0.2988, 0.4479, 0]], "relaxed_in": "r²SCAN", "starting_structure": "a calculated one from the Alexandria database"}, "ground_state": {"method": "r²SCAN", "program": "our DFT code", "energy_above_hull_meV_per_atom": 120, "magnetic_order": "none"}, "notes_on_the_results": {"notes": ["Within 1.5 eV of the Fermi level the density of states, per eV and atom and averaged over about 0.1 eV, is highest (0.51) at the upper end of that range. Within 1.5 eV of the Fermi level it is lowest (0.37) at −0.70 eV."]}, "run_times": {"this_property": ["Our DFT code, r²SCAN single point with density of states (13 atoms, 9×9×9 k-mesh, 16×16×16 k-mesh for the density of states): 1.7 min on 16 vCPUs (AMD EPYC)."]}}